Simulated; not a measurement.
{"formula": "CsNi(CN)2Cl", "space_group": "I4/mmm", "property": "magnetic ground state among collinear orders", "method": {"name": "r²SCAN", "program": "dft", "known_error": "On insulators without a U in our tests, it told rightly whether a magnet has a net moment or is an antiferromagnet in 124 of 135, missed measured ordered moments by 0.4 μB on average, and gave an order to 9 of 22 that really have none. Its competing phases and elements may have used any of our builds. Put on one zero, their energies agreed within 0.13 meV per atom in nine of ten, but about one magnetic run in fifty ended in another state."}, "notes": ["The moments are spins alone, and a site's is that within a sphere whose radius is about 0.4 of its atom's shortest bond.", "A label such as Ni2 counts that element's sites, in the structure's order."], "caution": "Some of these results are doubtful; see the notes after them.", "values": {"magnetic_order": "antiferromagnetic", "kind_of_order_is_decided_in_this_method": true, "net_moment_μB_per_formula_unit": 0.0, "site_moments_μB": {"Ni2": [1.62, -1.62], "Cl": [0.06, -0.06]}, "list_of_orders": [{"order": "the ground state's order (spins opposed in half of the Ni2–Ni2 pairs at 7.09 Å and half at 7.47 Å)", "energy_meV_per_magnetic_atom": -2.4}, {"order": "parallel spins", "energy_meV_per_magnetic_atom": 0}, {"order": "spins opposed in all of the Ni2–Ni2 pairs at 7.09 Å and half at 7.47 Å", "energy_meV_per_magnetic_atom": 0.1}, {"order": "spins opposed in none of the Ni2–Ni2 pairs at 7.09 Å and all at 7.47 Å", "energy_meV_per_magnetic_atom": 1.0}]}, "structure": {"cell": {"a": 7.095, "c": 11.077}, "sites": [["Cs", "4d", 0, 0.5, 0.25], ["Ni", "2a", 0, 0, 0], ["Ni", "2b", 0, 0, 0.5], ["C", "8h", 0.1825, 0.1825, 0], ["N", "8h", 0.2983, 0.2983, 0], ["Cl", "4e", 0, 0, 0.2771]], "relaxed_in": "r²SCAN", "starting_structure": "a calculated one from the Open Quantum Materials Database"}, "ground_state": {"method": "r²SCAN", "program": "dft", "energy_above_hull_meV_per_atom": 149}, "notes_on_the_results": {"notes": ["By their coarse meshes of k-points, the list's energies can be several meV off.", "Spins are opposed in half of the Ni2–Ni2 pairs at 7.09 Å and in half at 7.47 Å. The spins form alternating (101) layers, 6.0 Å apart. With its spins parallel, the net moment is 1.00 μB per formula unit, which counts the spin outside the spheres too.", "This is the lowest state found from five collinear starts. The list's distances and energies, per magnetic atom, are from rougher runs with fewer k-points, on the structure relaxed from parallel spins. With the full k-points, and relaxed only where that promised a gain, this state lies 2.4 meV per magnetic atom below parallel spins. Relaxing this order promised next to no gain, so its structure is the one to which the parallel start relaxed. The list leaves out the state without moments, which lies at +1550. The atoms that count as magnetic here are half of the Ni.", "Without a U, the gap in r²SCAN of a compound with moments on an open d shell can be several times too narrow."]}}